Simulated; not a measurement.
{"formula": "IrPd4Pt15", "space_group": "P4/mmm", "property": "relaxed structure and formation energy", "method": {"name": "r²SCAN", "program": "dft", "known_error": "On alloys and other crystals with few anions or none in our tests, it missed measured formation enthalpies by 0.05 eV per atom and volumes by 1.5% on average. Its competing phases and elements may have used any of our builds. Put on one zero, their energies agreed within 0.13 meV per atom in nine of ten, but about one magnetic run in fifty ended in another state."}, "notes": ["A learned potential took the relaxation's first steps, and DFT finished it. No distortion of lower symmetry was looked for, except any that an order of spins or orbitals brings, so the crystal may be unstable against one.", "The values with spin–orbit coupling rest on a further run, with no atom moved and the spins started along c. All the others leave it out.", "The hull is built from a list of measured and predicted phases of these elements, in the same method. Most of those were relaxed by a learned potential and then loosely by DFT, which in a few left the potential's cell as it was.", "In our tests the cohesive energies of 22 transition metals missed by 0.4 eV per atom on average, and a compound carries its elements' errors in proportion.", "The states at the Fermi level are averaged over about 0.1 eV.", "A label such as Pd1 counts that element's sites, in the structure's order.", "The formation energy is relative to fcc Ir, fcc Pd (ferromagnetic in r²SCAN, unlike the real metal; the moments lower that metal by about 10 meV per Pd atom) and fcc Pt.", "Our list of phases has no other structure of this formula, so none was compared.", "r²SCAN can give a metal moments that are too large, or that the real one lacks, and can choose the wrong order."], "caution": "Some of these results are doubtful; see the notes after them.", "values": {"formation_energy_eV_per_atom": -0.008, "energy_above_hull_meV_per_atom": 16, "cohesive_energy_eV_per_atom": 5.44, "band_gap_eV": 0.0, "states_at_fermi_level_per_eV_per_atom": 1.64, "unenhanced_sommerfeld_coefficient_mJ_per_K2_per_mol_of_atoms": 3.87, "density_g_per_cm3": 19.44, "volume_Å3_per_atom": 15.14, "magnetic_order": "ferromagnetic", "kind_of_order_is_decided_in_this_method": true, "net_moment_μB_per_formula_unit": 3.77, "formation_energy_with_spin_orbit_eV_per_atom": -0.013, "band_gap_with_spin_orbit_eV": 0.0, "dimensions_of_bonding": 3, "is_polar": false, "nearest_neighbours_Å": {"Ir–Pt": 2.75, "Pt–Pt": 2.75, "Pd–Pt": 2.77}, "neighbours": {"Ir": "12 Pt (8 at 2.75 and 4 at 2.78 Å) [cuboctahedron]", "Pd1 and Pd2": "12 Pt at 2.77 to 2.80 Å [cuboctahedron]", "Pt1": "8 Pt at 2.75 Å and 4 Ir at 2.78 Å [cuboctahedron]", "Pt2, Pt3, Pt4 and Pt6": "4 Pd at 2.77 to 2.80 Å and 8 Pt at 2.77 to 2.80 Å [cuboctahedron]", "Pt5": "2 Ir at 2.75 Å, 8 Pt (2 at 2.75, 4 at 2.78 and 2 at 2.80 Å) and 2 Pd at 2.77 Å [cuboctahedron]"}, "shortest_distances_of_other_pairs_Å": {"Ir–Pd": 3.89, "Pd–Pd": 3.91, "Ir–Ir": 3.93}, "lowest_mixture_of_other_formulas": [{"formula": "PdPt3", "space_group": "Cmmm", "share_of_atoms": 0.8, "formation_energy_eV_per_atom": -0.03, "structure_is_from": "Alexandria"}, {"formula": "Pt", "share_of_atoms": 0.15}, {"formula": "Ir", "share_of_atoms": 0.05}], "energy_above_that_mixture_meV_per_atom": 16}, "structure": {"cell": {"a": 3.93, "c": 19.608}, "sites": [["Ir", "1a", 0, 0, 0], ["Pd", "2g", 0, 0, 0.1982], ["Pd", "2g", 0, 0, 0.4002], ["Pt", "1c", 0.5, 0.5, 0], ["Pt", "2e", 0, 0.5, 0.5], ["Pt", "2h", 0.5, 0.5, 0.2001], ["Pt", "2h", 0.5, 0.5, 0.3995], ["Pt", "4i", 0, 0.5, 0.0984], ["Pt", "4i", 0, 0.5, 0.2996]], "relaxed_in": "r²SCAN", "before_relaxation": {"source": "a calculated one from the Alexandria database", "space_group": "P4/mmm", "cell": {"a": 3.954, "c": 19.929}, "sites": [["Ir", "1a", 0, 0, 0], ["Pd", "2g", 0, 0, 0.1976], ["Pd", "2g", 0, 0, 0.4001], ["Pt", "1c", 0.5, 0.5, 0], ["Pt", "2e", 0, 0.5, 0.5], ["Pt", "2h", 0.5, 0.5, 0.2001], ["Pt", "2h", 0.5, 0.5, 0.3994], ["Pt", "4i", 0, 0.5, 0.0982], ["Pt", "4i", 0, 0.5, 0.2994]]}}, "notes_on_the_results": {"notes": ["Its states at the Fermi level have no value with spin–orbit coupling, since the ground state and the further runs with it and without it don't all have the same net moment, which may or may not be the coupling's doing.", "The moments vanish in a run with spin–orbit coupling, so the magnetic order that is given may exist only without it."]}, "run_times": {"relaxation_and_ground_state": ["The learned potential PET-MAD, first guess at the structure, which DFT may not use (20 atoms): 11 s on 4 vCPUs (Intel Xeon).", "r²SCAN single point, 45 runs (20 atoms): from 19 s (100 k-points, light settings) to 2.6 min (100 k-points, spin-polarised, light settings) on 4 vCPUs (Intel Xeon), summing to 56 min.", "r²SCAN single point, 42 runs (20 atoms, spin-polarised): from 16 s to 3.2 min (both of those: 100 k-points, light settings) on 16 vCPUs, summing to 41 min.", "r²SCAN relaxation, 3 runs (20 atoms, spin-polarised, 4 steps): from 23 s (128 k-points) to 85 s (864 k-points) on 16 vCPUs (Intel Xeon), summing to 2.4 min.", "r²SCAN single point with band energies (20 atoms, 864 k-points, bands at 96 k-points, spin-polarised): 4.3 min on 16 vCPUs (Intel Xeon).", "r²SCAN single point with density of states (20 atoms, 98 k-points, 784-point k-mesh for the density of states, spin-polarised): 34 s on 16 vCPUs (Intel Xeon).", "r²SCAN+SOC single point with density of states, 2 runs (20 atoms, 98 k-points, 784-point k-mesh for the density of states): 1.9 to 2.4 min each on 16 vCPUs.", "r²SCAN+SOC single point with density of states (20 atoms, 98 k-points, 784-point k-mesh for the density of states): 44 min on 32 vCPUs (Intel Xeon).", "Together these used 41 vCPU-hours."]}}